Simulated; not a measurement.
{"material": "amorphous SiO₂/largely crystalline HfO₂ with an oxide layer of 50% B and 50% La", "family": "dipole layers between amorphous silica and largely crystalline hafnia", "design": {"dopant": "B", "codopant": "La", "share": 50}, "added_cations_1e14_per_cm2": {"B": 3.63, "La": 3.63}, "method": "Learned potentials made this structure. NEP89 quenched the two films, and PET-MAD relaxed them, and then, with every mass set to 25 u, melted the middle of the stack at 5000 K, held it at 3200 K for 4.5 ps, cooled it to 1400 K in 9 ps and then to 100 K, and relaxed it. r²SCAN at 500 eV (PAW, Γ point, dipole correction) then relaxed it for up to 12 steps, towards 0.12 eV/Å. Atoms tagged 0 stayed where the potentials put them, and those tagged 2 moved as one body. The undoped stacks' and crystalline oxides' values were calculated beforehand in the DFT code, with the same PAW files. A threshold shift is the vacuum step of a blank, which is the same stack with a layer of HfO₂, less this stack's.", "check_against_measurements": "This method missed its check: for six elements, differences between mean shifts were 0.32 V off, where 0.25 was allowed and predicting no change gives 0.44. That supports a large change's direction, and not its size. The other quantities are unchecked.", "limits": "There is no silicon channel, gate metal or fixed charge, and the layer was put at the interface by hand. The potentials have no explicit long-range electrostatics. PET-MAD's energies favour large dipoles more than r²SCAN's do, so it probably exaggerates differences between layers. The slab's free faces can set its gap. The melt's height is fixed by an assumed volume for each oxide, which the added thickness mostly repeats.", "note": "This is one small glass. Its step scatters from glass to glass by 0.6 to 1.2 V, depending on the layer, so only the mean of many is a prediction. A state's shares are as the DFT code divides it among the atoms, and another division would give other shares.", "zero_of_the_shifts": "The blank only adds HfO₂ to HfO₂, which should shift nothing, yet its vacuum step lies 0.26 ± 0.05 V from that of the stack with no layer, for an unknown cause. So the zero of these shifts is unsure by about that much, and those from the blank were mostly more negative than the measured ones.", "threshold_shift_of_all_cells_V": {"mean": -0.439, "standard_error": 0.071, "cells": 127, "mean_from_the_stack_with_no_layer": -0.179}, "r2SCAN": {"vacuum_step_hafnia_less_silica_eV": -1.186, "slab_gap_eV": 4.452, "highest_filled_state_shares": {"O": 0.95, "Si": 0.0, "Hf": 0.05, "La": 0.0, "B": 0.0}, "lowest_empty_state_shares": {"O": 0.15, "Si": 0.0, "Hf": 0.08, "La": 0.75, "B": 0.02}, "threshold_shift_V": 0.211, "largest_force_left_eV_per_angstrom": 0.105, "dopants": {"B": {"effective_coordination_number": 2.74, "oxygen_bond_angstrom": 1.343, "share_of_its_oxygens_on_Si": 0.0, "share_of_its_oxygens_on_Hf": 0.6}, "La": {"effective_coordination_number": 5.68, "oxygen_bond_angstrom": 2.445, "share_of_its_oxygens_on_Si": 0.15, "share_of_its_oxygens_on_Hf": 0.75}}, "Si_O_Si_bridges": 46, "oxygens_on_one_Si": 4, "O_O_bonds": 0}, "structure_from_the_learned_potentials": {"cell_angstrom": [10.5, 10.5, 29.0], "elements": "O O O O O O Si O Si Si Si O O O O O Si Si Si O O O O O O Si Si Si O O O Si O O O O Si O O O O Si O O O O Si Si O O Si Si O O Si O O O O O Si Si Si Si O O O Si O O O Si O O Hf O O Hf O Hf O O O Hf O Hf O O O O Hf O Hf Hf Hf Hf O O O O O O Hf O O O Hf O Hf O O O O Hf O O Hf Hf O O O Hf O O Hf O Hf O O O Hf Hf O O O Hf Hf O O O O Hf O O O La O B O O O La O O O La O B O La O O B B", "tags": "10111001101101000101001001100010000101111001000010001111001111100101010121112212222122111221211121121122211112112222121221122112211122122111222111111111111111111111", "positions_angstrom": [[8.039, 2.573, 9.853], [5.072, 6.774, 6.403], [5.932, 5.842, 9.633], [7.938, 4.444, 11.609], [3.768, 7.084, 10.402], [7.881, 7.636, 6.066], [1.552, 8.604, 6.408], [6.483, 8.34, 10.776], [4.317, 5.712, 9.639], [4.148, 9.952, 6.241], [8.981, 0.568, 13.045], [3.914, 4.788, 10.94], [2.979, 3.093, 6.31], [6.097, 1.933, 14.281], [3.766, 5.393, 8.133], [9.77, 1.144, 8.498], [4.413, 2.364, 6.542], [6.805, 9.863, 11.166], [8.202, 1.289, 8.901], [3.882, 1.666, 12.744], [1.189, 4.68, 7.892], [5.832, 3.13, 6.234], [2.523, 10.049, 12.076], [2.469, 7.542, 7.273], [9.342, 5.638, 5.345], [0.817, 6.76, 11.495], [3.88, 0.374, 11.754], [9.357, 4.074, 5.791], [6.7, 7.83, 8.257], [0.802, 9.751, 7.272], [1.012, 6.605, 9.872], [0.252, 5.694, 8.753], [4.373, 0.968, 5.693], [9.897, 6.681, 7.753], [2.63, 5.498, 5.81], [8.29, 6.707, 10.168], [3.447, 0.871, 8.695], [8.622, 2.045, 12.441], [0.722, 10.042, 9.987], [6.133, 2.54, 11.679], [10.001, 5.955, 11.98], [7.42, 2.819, 6.514], [1.883, 1.278, 8.512], [4.967, 4.016, 13.635], [0.444, 3.66, 5.704], [4.423, 2.023, 8.13], [1.805, 4.212, 6.435], [0.62, 0.262, 8.511], [8.852, 0.5, 14.67], [3.784, 10.035, 7.833], [9.432, 7.019, 6.212], [6.34, 7.835, 6.68], [7.431, 0.115, 9.816], [9.801, 4.724, 9.654], [6.832, 7.184, 9.713], [2.058, 6.141, 12.319], [8.34, 2.939, 5.105], [7.462, 1.465, 7.447], [5.384, 10.262, 11.916], [3.797, 0.753, 10.221], [5.215, 2.552, 13.019], [8.966, 5.418, 10.859], [3.618, 6.206, 11.826], [3.541, 6.37, 6.858], [8.438, 3.956, 7.19], [7.889, 10.037, 12.369], [2.795, 9.296, 5.536], [7.69, 2.864, 11.4], [5.598, 9.187, 6.116], [10.48, 0.227, 12.495], [0.24, 7.899, 5.669], [0.972, 9.823, 11.585], [7.806, 3.055, 21.876], [1.159, 8.401, 20.092], [2.275, 6.574, 19.709], [6.529, 4.434, 19.444], [7.805, 10.056, 21.877], [3.967, 1.301, 22.374], [0.848, 2.892, 16.667], [1.302, 6.55, 23.469], [7.849, 1.303, 23.834], [10.334, 6.552, 22.075], [10.333, 3.052, 22.077], [7.918, 2.993, 19.854], [2.596, 4.801, 23.845], [1.302, 3.05, 23.469], [4.431, 6.694, 13.083], [8.977, 8.308, 20.246], [1.324, 4.615, 19.392], [7.849, 4.803, 23.832], [6.556, 3.05, 23.463], [3.731, 8.243, 20.186], [9.219, 4.802, 22.361], [2.435, 3.016, 19.793], [4.858, 4.96, 18.459], [10.223, 8.304, 18.625], [0.156, 1.301, 23.889], [8.88, 6.79, 18.147], [3.622, 6.615, 18.197], [5.41, 1.3, 23.895], [6.935, 5.74, 14.689], [0.991, 6.824, 18.115], [1.302, 10.05, 23.469], [0.155, 4.802, 23.891], [2.556, 6.554, 21.888], [3.902, 3.032, 18.343], [6.17, 3.87, 15.253], [8.944, 4.799, 20.177], [4.935, 1.247, 18.427], [10.332, 10.05, 22.078], [8.708, 2.617, 17.956], [6.209, 10.095, 17.952], [5.08, 10.051, 22.082], [6.556, 6.55, 23.463], [2.597, 1.304, 23.846], [5.409, 8.3, 23.894], [5.023, 8.296, 18.514], [9.219, 1.301, 22.362], [6.485, 1.456, 19.676], [2.554, 3.055, 21.886], [7.807, 6.555, 21.876], [7.642, 6.546, 19.684], [3.657, 10.049, 18.36], [2.597, 8.303, 23.843], [3.969, 8.3, 22.372], [8.947, 1.246, 20.3], [2.767, 9.476, 16.431], [5.409, 4.801, 23.894], [7.848, 8.302, 23.831], [1.753, 4.887, 15.878], [2.234, 10.138, 19.795], [7.671, 10.142, 19.659], [0.155, 8.3, 23.891], [5.08, 3.051, 22.082], [6.476, 2.36, 16.968], [6.556, 10.05, 23.464], [9.22, 8.301, 22.361], [8.963, 9.895, 18.089], [1.976, 0.644, 15.515], [6.529, 8.429, 19.903], [5.081, 6.55, 22.08], [3.967, 4.8, 22.373], [2.554, 10.057, 21.887], [3.726, 4.888, 20.233], [2.949, 2.838, 15.511], [3.476, 6.396, 15.152], [3.786, 1.238, 20.234], [7.042, 6.991, 14.701], [1.165, 9.656, 17.773], [1.323, 1.398, 19.413], [4.18, 0.876, 16.208], [10.335, 4.934, 17.552], [7.158, 8.237, 14.77], [6.137, 6.597, 18.289], [4.945, 4.775, 16.453], [6.421, 10.358, 15.503], [2.038, 8.08, 15.387], [3.042, 1.496, 15.702], [0.617, 8.294, 11.898], [10.276, 0.872, 16.72], [4.596, 8.521, 16.394], [8.112, 3.743, 16.0], [1.845, 3.55, 15.978], [7.767, 2.888, 16.99]]}, "structure_after_r2SCAN": {"cell_angstrom": [10.5, 10.5, 29.0], "elements": "O O O O O O Si O Si Si Si O O O O O Si Si Si O O O O O O Si Si Si O O O Si O O O O Si O O O O Si O O O O Si Si O O Si Si O O Si O O O O O Si Si Si Si O O O Si O O O Si O O Hf O O Hf O Hf O O O Hf O Hf O O O O Hf O Hf Hf Hf Hf O O O O O O Hf O O O Hf O Hf O O O O Hf O O Hf Hf O O O Hf O O Hf O Hf O O O Hf Hf O O O Hf Hf O O O O Hf O O O La O B O O O La O O O La O B O La O O B B", "tags": "10111001101101000101001001100010000101111001000010001111001111100101010121112212222122111221211121121122211112112222121221122112211122122111222111111111111111111111", "positions_angstrom": [[8.047, 2.613, 9.78], [5.072, 6.774, 6.403], [5.973, 5.824, 9.601], [7.917, 4.447, 11.576], [3.829, 7.131, 10.32], [7.881, 7.636, 6.066], [1.552, 8.604, 6.408], [6.522, 8.329, 10.768], [4.356, 5.728, 9.608], [4.148, 9.952, 6.241], [8.996, 0.61, 12.974], [3.919, 4.841, 10.909], [2.979, 3.093, 6.31], [6.16, 1.974, 14.084], [3.766, 5.393, 8.133], [9.77, 1.144, 8.498], [4.413, 2.364, 6.542], [6.807, 9.854, 11.156], [8.202, 1.289, 8.901], [3.88, 1.636, 12.688], [1.189, 4.68, 7.892], [5.832, 3.13, 6.234], [2.522, 9.988, 12.032], [2.469, 7.542, 7.273], [9.342, 5.638, 5.345], [0.82, 6.764, 11.488], [3.874, 0.323, 11.731], [9.357, 4.074, 5.791], [6.7, 7.83, 8.257], [0.802, 9.751, 7.272], [1.02, 6.598, 9.867], [0.252, 5.694, 8.753], [4.373, 0.968, 5.693], [9.897, 6.681, 7.753], [2.63, 5.498, 5.81], [8.324, 6.712, 10.177], [3.447, 0.871, 8.695], [8.629, 2.063, 12.335], [0.728, 10.014, 9.962], [6.112, 2.498, 11.51], [10.042, 5.902, 11.977], [7.42, 2.819, 6.514], [1.883, 1.278, 8.512], [4.978, 4.035, 13.415], [0.444, 3.66, 5.704], [4.423, 2.023, 8.13], [1.805, 4.212, 6.435], [0.62, 0.262, 8.511], [8.871, 0.574, 14.591], [3.784, 10.035, 7.833], [9.432, 7.019, 6.212], [6.34, 7.835, 6.68], [7.438, 0.125, 9.821], [9.805, 4.72, 9.646], [6.864, 7.171, 9.706], [2.118, 6.239, 12.291], [8.34, 2.939, 5.105], [7.462, 1.465, 7.447], [5.376, 10.209, 11.918], [3.822, 0.723, 10.206], [5.213, 2.55, 12.866], [8.981, 5.407, 10.86], [3.667, 6.284, 11.758], [3.541, 6.37, 6.858], [8.438, 3.956, 7.19], [7.88, 10.062, 12.363], [2.795, 9.296, 5.536], [7.671, 2.876, 11.318], [5.598, 9.187, 6.116], [10.49, 0.256, 12.434], [0.24, 7.899, 5.669], [0.961, 9.8, 11.558], [7.848, 3.11, 21.565], [1.189, 8.448, 19.805], [2.307, 6.623, 19.41], [6.568, 4.51, 19.156], [7.848, 10.111, 21.566], [4.009, 1.356, 22.062], [1.036, 2.962, 16.664], [1.344, 6.606, 23.157], [7.892, 1.358, 23.522], [10.376, 6.608, 21.763], [10.375, 3.107, 21.765], [7.935, 3.054, 19.559], [2.639, 4.856, 23.533], [1.344, 3.106, 23.158], [4.524, 6.785, 12.976], [9.016, 8.355, 19.941], [1.359, 4.69, 19.166], [7.891, 4.858, 23.52], [6.599, 3.105, 23.152], [3.767, 8.31, 19.877], [9.262, 4.857, 22.05], [2.454, 3.065, 19.478], [4.903, 5.026, 18.173], [10.262, 8.358, 18.328], [0.198, 1.356, 23.578], [8.899, 6.862, 17.837], [3.654, 6.67, 17.883], [5.452, 1.355, 23.583], [7.05, 5.746, 14.309], [1.021, 6.873, 17.829], [1.345, 10.105, 23.158], [0.197, 4.857, 23.579], [2.598, 6.609, 21.576], [3.934, 3.105, 18.039], [6.235, 3.949, 14.994], [8.99, 4.857, 19.852], [4.97, 1.331, 18.13], [10.374, 10.106, 21.766], [8.775, 2.7, 17.679], [6.253, 10.172, 17.656], [5.122, 10.106, 21.77], [6.598, 6.605, 23.151], [2.639, 1.359, 23.534], [5.451, 8.355, 23.583], [5.061, 8.365, 18.218], [9.262, 1.356, 22.05], [6.517, 1.522, 19.382], [2.597, 3.11, 21.575], [7.849, 6.61, 21.565], [7.677, 6.61, 19.38], [3.706, 10.121, 18.064], [2.639, 8.358, 23.532], [4.011, 8.356, 22.06], [8.98, 1.306, 19.988], [2.804, 9.6, 16.142], [5.451, 4.856, 23.583], [7.891, 8.357, 23.52], [1.708, 4.949, 15.641], [2.278, 10.175, 19.501], [7.711, 10.209, 19.356], [0.197, 8.355, 23.58], [5.122, 3.106, 21.77], [6.537, 2.486, 16.722], [6.599, 10.105, 23.152], [9.262, 8.356, 22.05], [9.007, 9.951, 17.8], [1.994, 0.765, 15.239], [6.566, 8.498, 19.597], [5.123, 6.605, 21.768], [4.009, 4.856, 22.062], [2.597, 10.112, 21.576], [3.775, 4.95, 19.93], [2.975, 2.948, 15.257], [3.445, 6.478, 14.991], [3.823, 1.309, 19.925], [7.15, 6.992, 14.426], [1.22, 9.709, 17.498], [1.348, 1.428, 19.156], [4.213, 0.968, 15.913], [10.329, 4.986, 17.327], [7.287, 8.224, 14.597], [6.168, 6.665, 18.004], [5.02, 4.876, 16.166], [6.464, 10.343, 15.252], [2.056, 8.22, 15.107], [3.074, 1.603, 15.421], [0.542, 8.289, 11.876], [10.352, 0.984, 16.57], [4.629, 8.612, 16.099], [8.204, 3.822, 15.72], [1.904, 3.63, 15.82], [7.836, 2.978, 16.71]]}, "run_times": ["melt and quench of 2 cells with the learned potential PET-MAD, 64 runs (164 atoms): 2,577 to 6,967 s each on 4 vCPUs (AMD EPYC, Intel Xeon).", "r²SCAN relaxation, 128 runs (164 atoms): 108 to 1,309 s each on 16 vCPUs (AMD EPYC, Intel Xeon).", "HSE06 single point, 4 runs (164 atoms): 462 to 639 s each on 16 vCPUs (AMD EPYC)."]}